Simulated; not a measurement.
{"formula": "Li2RhIn", "space_group": "F-43m", "property": "relaxed structure and formation energy", "method": {"name": "r²SCAN", "program": "dft", "known_error": "On alloys and other crystals with few anions or none in our tests, it missed measured formation enthalpies by 0.05 eV per atom and volumes by 1.5% on average. Its competing phases and elements may have used one too. Put on one zero, their energies agreed within 0.13 meV per atom in nine of ten, but about one magnetic run in fifty ended in another state."}, "notes": ["A learned potential took the relaxation's first steps, and DFT finished it. No distortion of lower symmetry was looked for, except any that an order of spins or orbitals brings, so the crystal may be unstable against one.", "The hull is built from a list of measured and predicted phases of these elements, in the same method. Most of those were relaxed by a learned potential and then loosely by DFT, which in a few left the potential's cell as it was.", "In our tests the cohesive energies of 22 transition metals missed by 0.4 eV per atom on average, and a compound carries its elements' errors in proportion.", "The states at the Fermi level are averaged over about 0.1 eV.", "A label such as Li1 counts that element's sites, in the structure's order.", "The formation energy is relative to bcc Li, fcc Rh and tetragonal In."], "values": {"formation_energy_eV_per_atom": -0.406, "energy_above_hull_meV_per_atom": 0, "cohesive_energy_eV_per_atom": 3.15, "band_gap_eV": 0.0, "states_at_fermi_level_per_eV_per_atom": 0.33, "unenhanced_sommerfeld_coefficient_mJ_per_K2_per_mol_of_atoms": 0.78, "density_g_per_cm3": 6.26, "volume_Å3_per_atom": 15.36, "magnetic_order": "none", "dimensions_of_bonding": 3, "is_polar": false, "nearest_neighbours_Å": {"Li–Li": 2.71, "Li–Rh": 2.71, "Rh–In": 2.71}, "neighbours": {"Li1": "4 Li at 2.71 Å, 4 In at 2.71 Å and 6 Rh at 3.13 Å", "Li2": "4 Li at 2.71 Å, 4 Rh at 2.71 Å and 6 In at 3.13 Å", "Rh": "10 Li (4 at 2.71 and 6 at 3.13 Å) and 4 In at 2.71 Å", "In": "4 Rh at 2.71 Å and 10 Li (4 at 2.71 and 6 at 3.13 Å)"}, "lowest_mixture_of_other_formulas": [{"formula": "Li3Rh3In2", "space_group": "Pn-3m", "share_of_atoms": 0.667, "formation_energy_eV_per_atom": -0.421, "structure_is_from": "our own calculations"}, {"formula": "Li5In2", "space_group": "R-3m", "share_of_atoms": 0.212, "formation_energy_eV_per_atom": -0.321, "structure_is_by_analogy": true}, {"formula": "Li13In3", "space_group": "Fd-3m", "share_of_atoms": 0.121, "formation_energy_eV_per_atom": -0.245, "structure_is_from": "the Materials Project"}], "energy_above_that_mixture_meV_per_atom": -28}, "structure": {"cell": {"a": 6.263}, "sites": [["Li", "4a", 0, 0, 0], ["Li", "4c", 0.25, 0.25, 0.25], ["Rh", "4b", 0.5, 0.5, 0.5], ["In", "4d", 0.75, 0.75, 0.75]], "relaxed_in": "r²SCAN", "before_relaxation": {"source": "a calculated one from the Materials Project", "space_group": "F-43m", "cell": {"a": 6.263}, "sites": [["Li", "4a", 0, 0, 0], ["Li", "4c", 0.25, 0.25, 0.25], ["Rh", "4b", 0.5, 0.5, 0.5], ["In", "4d", 0.75, 0.75, 0.75]]}}, "notes_on_the_results": {"notes": ["Learned potentials relaxed some other structures of this formula and put them higher, and DFT didn't calculate them. The nearest is in space group Fm-3m, and is estimated to lie about 105 meV per atom higher.", "The relaxed crystal is itself among the listed phases, one from the Materials Project, and the Materials Project or the COD lists a sample in its space group.", "No lower state came from starting with parallel or opposed spins."]}, "run_times": {"relaxation_and_ground_state": ["r²SCAN single point, 6 runs: from 4 s (4 atoms, 8×8×8 k-mesh, light settings) to 10 s (8 atoms, 256 k-points, spin-polarised, light settings) on 4 vCPUs, summing to 41 s.", "r²SCAN relaxation, 2 runs (4 atoms, 4 steps): 7 s (9×9×9 k-mesh) and 13 s (15×15×15 k-mesh) on 4 vCPUs (AMD EPYC).", "r²SCAN single point with band energies (4 atoms, 9×9×9 k-mesh, bands at 132 k-points): 9 s on 4 vCPUs (AMD EPYC).", "Together these used 4.7 vCPU-minutes."]}}